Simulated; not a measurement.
{"formula": "Pb2ZrTiO6", "space_group": "R3m", "property": "a dopant's or impurity's charge states, levels and formation energy", "of": {"defect": "Ca on Zr's site"}, "series": ["Guests on Zr's site in Pb2ZrTiO6 (R3m)", "Ca on Zr's site in different crystals"], "results": {"r²SCAN": {"method": {"name": "r²SCAN supercell at one k-point, searched from several starting structures in PBEsol, corrected for its size, and set against HSE06's band edges", "program": "VASP 6.6.1 for the supercells and the alignment of the band edges, and our DFT code for the host's permittivities, gap in HSE06 and competing phases, with our own scripts for the search, the relaxations and the size correction", "known_error": "As it's run here, against 16 measured levels of s and p elements on a site (12 in Si or Ge), this method was 0.09 eV off on average, or 7% of the gap (34% at worst), where guessing mid-gap is 31% off. That passed our mark. It gave no value for 2 more. The tests of the method as it's run here weren't blind: the calculation, and our rules for which values count, were refined after results on those cases had been seen, though nothing was fitted to them. Formation energies were checked only for 8 interstitial 3d metals in Si, and were 0.43 eV (16%) from measured ones on average, and mostly too low.", "formation_energies": "They are VASP's, and aren't shifted to our DFT code's, since no repeat in that code gave one. Only one of the host's elements is set by our DFT code's formation energy of the host. VASP's PAW files here are lighter, and on 247 binary compounds such files' formation energies differed from our DFT code's by 2% on average, but by up to 0.6 eV an ion in oxides."}, "values": {"stable_charges": null, "transition_levels": null, "formation_energy_with_fermi_level_at_valence_band_top_eV": null, "formation_energy_with_fermi_level_in_mid_gap_eV": null}}, "HSE06": {"method": {"name": "HSE06 supercell at one k-point, with the atoms relaxed from where r²SCAN left them after a search in PBEsol, and corrected for its size", "program": "Our DFT code, after the semilocal runs in VASP 6.6.1, with our own scripts for the search, the relaxations and the size correction", "known_error": "As it's run here, against 18 measured levels of s and p elements on a site (13 in Si or Ge), this method was 0.08 eV off on average, or 9% of the gap (36% at worst), and mostly too high, where guessing mid-gap is 32% off. That passed our mark. The tests of the method as it's run here weren't blind: the calculation, and our rules for which values count, were refined after results on those cases had been seen, though nothing was fitted to them."}, "values": {"stable_charges": null, "transition_levels": null}}, "DD-RSH-CAM": {"method": {"name": "DD-RSH-CAM supercell at one k-point, with the atoms relaxed from where r²SCAN left them after a search in PBEsol, and corrected for its size", "program": "Our DFT code, after the semilocal runs in VASP 6.6.1, with our own scripts for the search, the relaxations and the size correction", "known_error": "As it's run here, against 16 measured levels of s and p elements on a site (13 in Si or Ge), this method was 0.10 eV off on average, or 10% of the gap (42% at worst), and mostly too high, where guessing mid-gap is 31% off. That passed our mark. It gave no value for 2 more. The tests of the method as it's run here weren't blind: the calculation, and our rules for which values count, were refined after results on those cases had been seen, though nothing was fitted to them."}, "values": {"stable_charges": null, "transition_levels": null}}}, "agreement": "No functional gave this defect settled charges or levels, so there are none to compare.", "explaining_quantities": {"about": "These are for the first supercell, and the charges that came out stable, except those whose energy is only an estimate. Each functional relaxes from the last one's structure, and stops once it's predicted to gain under 8 meV more (16 in r²SCAN, after its first step), so distances may be a few hundredths of an Å off its own minimum, or still the last one's. One k-point can split bonds that should be equal, by as much as 6% for a soft centre in a narrow gap, and so a splitting of that size doesn't show a real distortion. A guest's move off its site may be false too. Orbitals are Kohn–Sham ones at the supercell's one k-point, which misses the band edges, and count from that functional's own valence-band top with no correction for the cell's charge, so they aren't transition levels. The nearest atoms needn't all be bonded.", "host_band_edges_on_r²SCAN's_structure_with_the_mean_potentials_aligned": {"r²SCAN": {"valence_band_top_eV": 0.0, "conduction_band_bottom_eV": 2.99}, "HSE06": {"valence_band_top_eV": -0.43, "conduction_band_bottom_eV": 3.45}}, "r²SCAN": {"moments_and_shares": "within VASP's atomic spheres", "nearest_atoms_of_the_replaced_atom_Å": {"O": [2.02, 2.02, 2.02, 2.19, 2.19, 2.2]}, "by_charge": {"+2": {"is_settled": false, "nearest_atoms_Å": {"O": [2.19, 2.25, 2.26, 2.33, 2.33, 2.34]}, "guest_off_its_site_Å": 0.09, "largest_move_of_a_host_atom_Å": 1.81, "the_cell's_moment_μB": 0, "highest_filled_orbital": {"eV": -0.08, "percent_on_the_guest": 0}, "lowest_empty_orbital": {"eV": 1.42, "percent_on_the_guest": 0}}, "-2": {"is_settled": false, "nearest_atoms_Å": {"O": [2.19, 2.21, 2.25, 2.26, 2.32, 2.34]}, "guest_off_its_site_Å": 0.08, "largest_move_of_a_host_atom_Å": 0.38, "the_cell's_moment_μB": 0, "highest_filled_orbital": {"eV": -0.19, "percent_on_the_guest": 0}, "lowest_empty_orbital": {"eV": 3.15, "percent_on_the_guest": 0}}}}, "HSE06": {"moments_and_shares": "Hirshfeld's and Voronoi's, in our DFT code", "nearest_atoms_of_the_replaced_atom_Å": {"O": [2.0, 2.01, 2.01, 2.21, 2.21, 2.22]}, "by_charge": {"+2": {"is_settled": false, "nearest_atoms_Å": {"O": [2.2, 2.25, 2.26, 2.32, 2.32, 2.35]}, "guest_off_its_site_Å": 0.1, "largest_move_of_a_host_atom_Å": 1.81, "the_cell's_moment_μB": 0, "highest_filled_orbital": {"eV": -0.14, "percent_on_the_guest": 0}, "lowest_empty_orbital": {"eV": 2.42, "percent_on_the_guest": 1}}, "-2": {"is_settled": false, "nearest_atoms_Å": {"O": [2.17, 2.2, 2.23, 2.27, 2.33, 2.36]}, "guest_off_its_site_Å": 0.09, "largest_move_of_a_host_atom_Å": 0.34, "the_cell's_moment_μB": 0, "highest_filled_orbital": {"eV": -0.28, "percent_on_the_guest": 0}, "lowest_empty_orbital": {"eV": 4.14, "percent_on_the_guest": 0}}}}, "DD-RSH-CAM": {"moments_and_shares": "Hirshfeld's and Voronoi's, in our DFT code", "nearest_atoms_of_the_replaced_atom_Å": {"O": [2.0, 2.0, 2.01, 2.22, 2.22, 2.23]}, "by_charge": {"+2": {"is_settled": false, "nearest_atoms_Å": {"O": [2.21, 2.27, 2.27, 2.33, 2.33, 2.37]}, "guest_off_its_site_Å": 0.09, "largest_move_of_a_host_atom_Å": 1.82, "the_cell's_moment_μB": 0, "highest_filled_orbital": {"eV": -0.16, "percent_on_the_guest": 0}, "lowest_empty_orbital": {"eV": 3.09, "percent_on_the_guest": 1}}, "+1": {"is_settled": false, "nearest_atoms_Å": {"O": [2.15, 2.24, 2.24, 2.25, 2.27, 2.43]}, "guest_off_its_site_Å": 0.19, "largest_move_of_a_host_atom_Å": 1.84, "the_cell's_moment_μB": 1, "moment_on_the_guest_μB": 0.0, "highest_filled_orbital": {"eV": -0.19, "percent_on_the_guest": 0}, "lowest_empty_orbital": {"eV": 2.76, "percent_on_the_guest": 1}}, "-2": {"is_settled": false, "nearest_atoms_Å": {"O": [2.18, 2.21, 2.23, 2.28, 2.34, 2.38]}, "guest_off_its_site_Å": 0.08, "largest_move_of_a_host_atom_Å": 0.35, "the_cell's_moment_μB": 0, "highest_filled_orbital": {"eV": -0.27, "percent_on_the_guest": 0}, "lowest_empty_orbital": {"eV": 4.82, "percent_on_the_guest": 0}}}}}, "structure": {"host": {"relaxed_in": "r²SCAN", "relaxed_by": "our DFT code", "cell": {"a": 5.734, "c": 14.243}, "sites": [["Pb", "3a", 0, 0, 0], ["Pb", "3a", 0, 0, 0.4975], ["Zr", "3a", 0, 0, 0.7297], ["Ti", "3a", 0, 0, 0.2297], ["O", "9b", 0.1667, 0.8333, 0.2936], ["O", "9b", 0.1768, 0.8232, 0.7988]], "starting_structure": "a calculated one from the Materials Project"}, "defect_in_r²SCAN": {"supercell_vectors_Å": [[5.734, -6.621, -4.748], [-2.867, 8.276, -4.748], [5.734, 6.621, 4.748]], "the_16_nearest_atoms_from_the_guest_by_charge_Å": {"+2, not settled": [["O", -1.75, -0.68, 1.14], ["O", -0.33, -1.63, -1.52], ["O", 0.24, 2.0, 1.02], ["O", -1.31, 1.2, -1.5], ["O", 2.22, -0.34, -0.61], ["O", 1.66, 0.6, -1.54], ["Pb", -2.82, -1.53, -0.92], ["Pb", -0.02, -0.01, -3.38], ["Pb", 0.07, 3.2, -1.11], ["Pb", -2.9, 1.6, 1.33], ["Pb", 0.08, -3.38, 1.34], ["Pb", 3.02, 1.75, 1.33], ["Pb", 0.16, -0.01, 3.73], ["Ti", 0.0, -3.17, -2.42], ["Ti", -2.82, -1.56, 2.38], ["Ti", 0.16, 3.34, 2.27]], "-2, not settled": [["O", 1.43, -1.23, 1.11], ["O", -0.19, 1.92, 1.07], ["O", -1.86, -0.69, 1.05], ["O", 1.51, 0.68, -1.54], ["O", -0.38, -1.73, -1.5], ["O", -1.5, 0.98, -1.49], ["Pb", -0.14, 0.05, -3.24], ["Pb", -2.8, -1.59, -0.92], ["Pb", -2.65, 1.57, 1.36], ["Pb", 2.84, -1.67, -0.88], ["Pb", -0.18, 3.31, -0.9], ["Pb", -0.02, -3.27, 1.41], ["Pb", 2.97, 1.72, 1.39], ["Pb", -0.03, 0.04, 3.83], ["Ti", 2.77, -1.64, 2.38], ["Ti", 2.78, 1.68, -2.39]]}}}, "notes": {"on all the methods": ["Charges from +2 to −2 were calculated, in a supercell of 60 atoms whose images lie 10.0 Å apart. There, at one mean-value k-point, away from Γ, VASP relaxed 26 defect structures with PBEsol, and then, with r²SCAN, the best at each charge that the defect held. A relaxation stops, often at its first step in the second functional, once it is predicted to gain under 4 meV more in the first or 8 meV in the second (16 after its first step), and that gain is counted. One that runs out of steps may have up to 50 meV left. The size correction (after Kumagai and Oba) uses a static permittivity of 30 to 177 by axis.", "At a charge of +2 and 0 at least one starting structure didn't settle, or moved atoms too far out for this cell, and is left out.", "This Ca has no valence electron left to give once the defect's charge is −2, so at +2 the further holes are on the host's atoms.", "Only the nearest neighbours are listed, so longer bonds may be left out.", "Every value leaves out spin–orbit coupling, which in r²SCAN narrows the host's gap by 0.03 eV (1%).", "The host was relaxed with its symmetry kept. On a coarser k-mesh that both codes took, VASP's gap with the supercell's PAW files differs from our DFT code's in HSE06 by −0.056 eV (−1.4%), and in DD-RSH-CAM by +0.013 eV (+0.3%). The conduction-band bottom is set by our DFT code's gap, so depths below it from VASP's cells would change by as much against VASP's own.", "DD-RSH-CAM's share of exact exchange comes from the electronic permittivity in r²SCAN, and wasn't made self-consistent. Fitted to the screening in the random-phase approximation on r²SCAN's bands, its inverse range is 1.40 Å⁻¹.", "The search can miss a lower structure. In the quickest 59 settled defects of a random sample, twelve further random starting structures at each charge that they held lowered the least energy at some Fermi level by over 0.1 eV in 8, in r²SCAN's first supercell, and by up to 1.3 eV (26% of that gap). This record's search had no such random structures.", "To scale any error here, 0.1 eV is 2.6% of this crystal's gap in HSE06. The tests and other runs of ours that the methods' notes cite mostly used earlier builds of the programs."], "on r²SCAN": ["The band edges are HSE06's, by our DFT code, 3.9 eV apart, with the top placed by VASP. Aligned by the mean electrostatic potential, HSE06's valence-band top lies 0.43 eV below r²SCAN's, and its conduction-band bottom 0.46 eV above r²SCAN's, whose gap is 2.99 eV with the supercell's settings. Unless it is said below, a deep level stays put while those edges move, so its depth changes by that edge's shift.", "The defect's levels aren't settled, since at a charge of +2 and 0 a rearrangement reached the far half of the cell. Started from the same rearrangement, the perfect supercell gains nothing that matters in PBEsol, so the rearrangement is the defect's own, and reaches too far for this cell.", "The study goes on without counting those runs of the defect, so none of the numbers below is settled. As the Fermi level rises through the gap, the defect's charge goes from +2 to −2. (+2/−2) isn't settled: at a charge of −1, the search for a trapped hole found, as its lowest, one that has at most a quarter of its orbital on any one atom, and whose depth this method can't give. Such a carrier can still be a small polaron that one atom shares with its neighbours. By r²SCAN or r²SCAN+rVV10, with the self-interaction taken out, most that we examined had over two thirds of their orbital on seven atoms. Whatever that state's energy, the charges 0 and −2 cross 0.32 eV above the valence-band top and 3.56 eV below the conduction-band bottom. The charge of +2 may not be stable at all, since the state at a charge of −1 may lie lower.", "At a charge of −2, it has 6 O at 2.19 to 2.34 Å, where Zr had 6 O at 2.01 to 2.21 Å. At a charge of +2, it has 6 O at 2.19 to 2.34 Å, where Zr had 6 O at 2.01 to 2.21 Å, and one O atom has moved 1.8 Å off its site, and two O have formed a bond of 1.44 Å.", "Formation energy, not settled: 3.18 eV with the Fermi level in mid-gap (4.78 eV at the valence-band top and −0.70 eV at the conduction-band bottom), with chemical potentials of zero.", "At a charge of +2 the defect can capture an electron from the conduction-band bottom, which frees 2.91 eV. Its luminescence isn't settled, since its levels aren't, so these numbers are only for information. The atoms then move, by 6.5 amu^½ Å in mass-weighted distance, and give 1.23 eV to phonons, so the emission peaks at 1.68 eV. Of that relaxation, 0.20 eV is the correction for the cell's size, mostly for the ions' polarisation beyond it. The motion and its forces are only those within the cell. By the forces that set off that motion, the phonons' mean energy is 46 meV, and so the Huang–Rhys factor is 27. That makes the band 0.56 eV wide at half its height in the cold, and 0.66 eV at 300 K. The two states' parabolas cross 0.57 eV up, which is the classical barrier to capture without light. Any error in HSE06's gap passes into these energies. This capture is at the level (+2/+1), 0.97 eV above the valence-band top and 2.91 eV below the conduction-band bottom. That isn't among the levels above, since the state at a charge of +1 misses being stable by 0.40 eV where it comes nearest. In that state, with one unpaired electron and 48% of the atoms' spin on two O, it has 6 O at 2.16 to 2.37 Å, where Zr had 6 O at 2.01 to 2.21 Å, and one O atom has moved 1.7 Å off its site, and two O have formed a bond of 1.42 Å.", "These further numbers aren't settled. A state at a charge of −1 isn't counted, since a carrier might trap itself more deeply. States at a charge of +2 and 0 aren't counted, since a rearrangement reached the far half of the cell. If they are counted, then by r²SCAN's own states, at +2, +1, 0, −1 and −2, the metastable (−1/−2) lies 0.39 eV above the valence-band top, (+2/−2) lies 0.80 eV above the valence-band top and the uncounted state at a charge of 0 misses being stable by 0.36 eV. At a charge of −1 the search for a trapped hole found one that is bound by 0.37 eV, but only 24% of it lies on its leading atom. The distortion that traps the hole costs 0.87 eV, so that its light would peak at 2.64 eV.", "The formation energies count from the elements at 0 K, and not from a real growth, since a compound that limits that is held out so that predictions can be checked on it. So they don't tell how readily the defect forms, and may be below zero."], "on HSE06": ["The defect's levels aren't settled, since at a charge of +2 and 0 a rearrangement reached the far half of the cell. Started from the same rearrangement, the perfect supercell gains nothing that matters in PBEsol, so the rearrangement is the defect's own, and reaches too far for this cell. The study goes on without counting those runs of the defect, so none of the numbers below is settled.", "Our DFT code then relaxed the perfect cell and seven of the defect's structures in HSE06, on the same lattice. The perfect cell's atoms moved by up to 0.04 Å, which gained 0.07 eV, and the defect's structures were given the same moves beforehand. The valence-band top and the gap of 3.92 eV are HSE06's by our DFT code for the crystal's own cell, whose atoms were relaxed likewise, but on a k-mesh and with its symmetry kept. That widened the gap by 0.04 eV.", "At each structure's end our DFT code searched for a lower electronic state, with the net spin free. The atoms were held in that search, so it can miss a state that is lower only once they have moved. For the states that count it found none more than 0.03 eV lower.", "As the Fermi level rises through the gap, the defect's charge goes from +2 to −2. (+2/−2) isn't settled: at a charge of −1, the search for a trapped hole found, as its lowest, one that has at most a quarter of its orbital on any one atom, and whose depth this method can't give. Such a carrier can still be a small polaron that one atom shares with its neighbours. By r²SCAN or r²SCAN+rVV10, with the self-interaction taken out, most that we examined had over two thirds of their orbital on seven atoms. Whatever that state's energy, the charges 0 and −2 cross 0.39 eV above the valence-band top and 3.53 eV below the conduction-band bottom. The charge of +2 may not be stable at all, since the state at a charge of −1 may lie lower.", "Counting from the valence-band top, the study from r²SCAN's energies, in HSE06's gap of 3.88 eV on r²SCAN's structure, has (+2/−2) unsettled at 0.57 eV.", "At a charge of −2, it has 6 O at 2.17 to 2.36 Å, where Zr had 6 O at 2.00 to 2.23 Å. At a charge of +2, it has 6 O at 2.20 to 2.35 Å, where Zr had 6 O at 2.00 to 2.23 Å, and one O atom has moved 1.8 Å off its site, and two O have formed a bond of 1.41 Å.", "The defect's own relaxation in HSE06 gained 0.13 eV at +2, 0.40 eV at +1, 0.10 eV at 0 and 0.11 eV at −2.", "At a charge of +2 the defect can capture an electron from the conduction-band bottom, which frees 3.20 eV. Its luminescence isn't settled, since its levels aren't, so these numbers are only for information. The atoms then move, by 11.2 amu^½ Å in mass-weighted distance, and give 1.75 eV to phonons, so the emission peaks at 1.45 eV. Of that relaxation, 0.20 eV is the correction for the cell's size, mostly for the ions' polarisation beyond it. The motion and its forces are only those within the cell. By the forces that set off that motion, the phonons' mean energy is 42 meV, and so the Huang–Rhys factor is 42. That makes the band 0.64 eV wide at half its height in the cold, and 0.78 eV at 300 K. The two states' parabolas cross 0.30 eV up, which is the classical barrier to capture without light. Any error in HSE06's gap passes into these energies. This capture is at the level (+2/+1), 0.72 eV above the valence-band top and 3.20 eV below the conduction-band bottom. That isn't among the levels above, since the state at a charge of +1 misses being stable by 0.14 eV where it comes nearest. In that state, with one unpaired electron and 79% of the atoms' spin on two O, it has 6 O at 2.14 to 2.41 Å, where Zr had 6 O at 2.00 to 2.23 Å, and one O atom has moved 1.8 Å off its site, and two O have formed a bond of 1.32 Å.", "These further numbers aren't settled. A state at a charge of −1 isn't counted, since a carrier is held only weakly or loosely, and a distortion that wasn't calculated might trap it. States at a charge of +2 and 0 aren't counted, since a rearrangement reached the far half of the cell before the hybrid's own relaxation. If they are counted, then by HSE06's own states, at +2, +1, 0, −1 and −2, the metastable (−1/−2) lies 0.07 eV above the valence-band top, (+2/−2) lies 0.72 eV above the valence-band top, the uncounted state at a charge of 0 misses being stable by 0.49 eV and the uncounted state at a charge of −1 misses being stable by 0.65 eV."], "on DD-RSH-CAM": ["The defect's levels aren't settled, since at a charge of +2 and 0 a rearrangement reached the far half of the cell. Started from the same rearrangement, the perfect supercell gains nothing that matters in PBEsol, so the rearrangement is the defect's own, and reaches too far for this cell. The study goes on without counting those runs of the defect, so none of the numbers below is settled.", "Our DFT code then relaxed the perfect cell and seven of the defect's structures in DD-RSH-CAM, on the same lattice. The perfect cell's atoms moved by up to 0.06 Å, which gained 0.17 eV, and the defect's structures were given the same moves beforehand. The valence-band top and the gap of 4.42 eV are DD-RSH-CAM's by our DFT code for the crystal's own cell, whose atoms were relaxed likewise, but on a k-mesh and with its symmetry kept. That widened the gap by 0.05 eV. DD-RSH-CAM's share of exact exchange falls from 100% at short range to 16% at long range, which is the inverse of the crystal's electronic permittivity, and is half way between at 0.3 Å. Where a band edge is made of d levels whose shell isn't full, DD-RSH-CAM's gap can be far too wide: by 1 to 3 eV in the monoxides from MnO to NiO (Liu et al., 2020, J. Phys.: Condens. Matter 32, 015502). In our tests it is 0.7 eV too wide in TiO₂, whose shell is empty, and in LiCoO₂, whose cobalt has no moment, it is 6.5 eV where HSE06 gives 4.2.", "At each structure's end our DFT code searched for a lower electronic state, with the net spin free. The atoms were held in that search, so it can miss a state that is lower only once they have moved. For the states that count it found none more than 0.03 eV lower.", "As the Fermi level rises through the gap, the defect's charge goes from +2 to +1, then −2. (+2/+1) lies 0.70 eV above the valence-band top and 3.72 eV below the conduction-band bottom. (+1/−2) isn't settled: at a charge of −1, the search for a trapped hole found, as its lowest, one that has at most a quarter of its orbital on any one atom, and whose depth this method can't give. Such a carrier can still be a small polaron that one atom shares with its neighbours. By r²SCAN or r²SCAN+rVV10, with the self-interaction taken out, most that we examined had over two thirds of their orbital on seven atoms. Whatever that state's energy, the charges 0 and −2 cross 0.66 eV above the valence-band top and 3.76 eV below the conduction-band bottom. The charge of +1 may not be stable at all, since the state at a charge of −1 may lie lower.", "Counting from the valence-band top, the study from r²SCAN's energies, in HSE06's gap of 3.9 eV, has (+2/−2) unsettled at 0.57 eV.", "At a charge of −2, it has 6 O at 2.18 to 2.38 Å, where Zr had 6 O at 1.99 to 2.24 Å. At a charge of +1, with one unpaired electron and 83% of the atoms' spin on two O, it has 6 O at 2.15 to 2.43 Å, where Zr had 6 O at 1.99 to 2.24 Å, and one O atom has moved 1.8 Å off its site, and two O have formed a bond of 1.30 Å. At a charge of +2, it has 6 O at 2.21 to 2.37 Å, where Zr had 6 O at 1.99 to 2.24 Å, and one O atom has moved 1.8 Å off its site, and two O have formed a bond of 1.40 Å.", "The defect's own relaxation in DD-RSH-CAM gained 0.29 eV at +2, 0.74 eV at +1, 0.22 eV at 0 and 0.26 eV at −2.", "At a charge of +1 the defect can capture an electron from the conduction-band bottom, which frees 3.11 eV. Its luminescence isn't settled, since its levels aren't, so these numbers are only for information. The atoms then move, by 13.2 amu^½ Å in mass-weighted distance, and give 1.25 eV to phonons, so the emission peaks at 1.87 eV. Of that relaxation, 0.33 eV is the correction for the cell's size, mostly for the ions' polarisation beyond it. The motion and its forces are only those within the cell. By the forces that set off that motion, the phonons' mean energy is 96 meV, and so the Huang–Rhys factor is 13. That makes the band 0.82 eV wide at half its height in the cold, and 0.84 eV at 300 K. The two states' parabolas cross 0.70 eV up, which is the classical barrier to capture without light. Any error in DD-RSH-CAM's gap passes into these energies. This capture is at the level (+1/0), 1.30 eV above the valence-band top and 3.11 eV below the conduction-band bottom. That isn't among the levels above, since the state at a charge of 0 misses being stable by 0.43 eV where it comes nearest. In that state, it has 6 O at 2.14 to 2.41 Å, where Zr had 6 O at 1.99 to 2.24 Å, and lies 0.3 Å off the site, and one O atom has moved 1.6 Å off its site, and two O have formed a bond of 1.43 Å.", "These further numbers aren't settled. A state at a charge of −1 isn't counted, since a carrier is held only weakly or loosely, and a distortion that wasn't calculated might trap it. States at a charge of +2 and 0 aren't counted, since a rearrangement reached the far half of the cell before the hybrid's own relaxation. If they are counted, then by DD-RSH-CAM's own states, at +2, +1, 0, −1 and −2, the metastable (−1/−2) lies 0.28 eV above the valence-band top, (+2/−2) lies 0.88 eV above the valence-band top, the uncounted state at a charge of 0 misses being stable by 0.54 eV and the uncounted state at a charge of −1 misses being stable by 0.60 eV."]}, "run_times": ["HSE06 single point, with a search for lower states, in our DFT code, 2 runs (60 atoms): 232 to 545 s each on 8 vCPUs (AMD EPYC, Intel Xeon).", "HSE06 relaxation, with a search for lower states, in our DFT code, 9 runs (60 atoms): 218 to 1,267 s each on 8 vCPUs (AMD EPYC, Intel Xeon).", "HSE06 band edges of the host in our DFT code (10 atoms): 26 s on 16 vCPUs (AMD EPYC).", "HSE06 relaxation of the host's own cell in our DFT code (10 atoms): 149 s on 8 vCPUs (Intel Xeon).", "HSE06 band edges of the host in our DFT code (10 atoms): 80 s on 8 vCPUs (Intel Xeon).", "DD-RSH-CAM single point, with a search for lower states, in our DFT code, 2 runs (60 atoms): 196 to 562 s each on 8 vCPUs (AMD EPYC, Intel Xeon).", "DD-RSH-CAM relaxation, with a search for lower states, in our DFT code, 9 runs (60 atoms): 348 to 2,449 s each on 8 vCPUs (AMD EPYC, Intel Xeon).", "DD-RSH-CAM band edges of the host in our DFT code (10 atoms): 46 s on 16 vCPUs (AMD EPYC).", "DD-RSH-CAM relaxation of the host's own cell in our DFT code (10 atoms): 126 s on 8 vCPUs (AMD EPYC).", "DD-RSH-CAM band edges of the host in our DFT code (10 atoms): 94 s on 8 vCPUs (AMD EPYC)."]}